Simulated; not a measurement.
{"molecule": "MoClBr4", "what": "How tetrabromochloromolybdenum ionises, takes up an electron and breaks into ions, in the gas", "formula": "Br4ClMo", "about": "Each species is calculated as one molecule in vacuum, in its lowest form found. Molecules are chosen to fill series, and some have never been made.", "series": ["The ions of MClBr4, in the gas", "The ions of MoCl₅₋ₙBrₙ, in the gas", "The ions of MoClBrₙ, in the gas", "Ions by the loss of Cl from MClBr4, in the gas", "Ions by the loss of Cl from MoCl₅₋ₙBrₙ, in the gas", "Ions by the loss of Cl from MoClBrₙ, in the gas", "Ions by the loss of Br from MClBr4, in the gas", "Ions by the loss of Br from MoCl₅₋ₙBrₙ, in the gas", "Ions by the loss of Br from MoClBrₙ, in the gas"], "method": {"program": "PySCF 2.15.1, with density fitting. Our own code converges most of its orbitals, by direct minimisation, moves the atoms, and does some of its sums in a faster order.", "structures": "Relaxed in ωB97X-D3(BJ) and def2-TZVP (def2-SVP on C and H past 12 atoms), with core potentials beyond Kr, and with diffuse s and p functions for an anion. Differences of its forces gave the harmonic vibrations. Hirshfeld's charges and spins rest on spherical, spin-restricted Hartree–Fock atoms in their ground configurations, with fractional fillings.", "search": "A neutral's shapes, conformers and spins were searched with the learned potential OrbMol-v2, and then with DFT. Each ion was relaxed in its likely spins, first in def2-SVP, from the neutral's structure, from forms that the potential proposed and, with up to 8 atoms, from stretched and bent ones. It's the lowest form that any start reached, even if its bonds changed. Other isomers weren't searched for, and may lie lower.", "energies": "Differences of single points on those structures, with all electrons and scalar relativity (X2C), in x2c-TZVPPall with diffuse s, p and d functions (on H, x2c-TZVPall with a diffuse s). Each electronic state is the lowest found in ωB97X-D3(BJ), and the other methods start from it. Open shells are unrestricted, and so is a singlet where that was found to lower it. The main method is ωB97M-V, whose VV10 term is added after convergence, and B2GP-PLYP is a double hybrid. Each species has the spin that is lowest in ωB97M-V, unless all three other functionals put another lower. PBE0, and r²SCAN more so, tend to spread a hole or an extra electron too widely, which makes such ions too stable. An anion counts only if it holds its electron, in ωB97M-V and at its own structure, since the energy of one that doesn't depends on the basis.", "CCSD(T)": "On BHandHLYP's determinant of the same state, in x2c-QZVPPall with diffuse s to f functions (on H, x2c-TZVPPall with diffuse s and p). The empty orbitals are cut to the natural ones with fillings over about 10⁻⁴, and MP2 adds the rest. The valence is correlated, with the outer core of groups 1 to 12 and the filled d shell of groups 13 and 14. It isn't extrapolated to a complete basis.", "shared_terms": "Every method's value includes the same spin–orbit shift, from two-component X2C with Boettger's screening, in a split-valence basis, with 30% exact and 70% non-collinear Slater exchange, whose spin part is scaled where a transition metal's spin would otherwise change. In tests that scaling itself lowered a state by up to 0.14 eV (2% of an ionisation energy), and which states had it isn't recorded. The shift can also miss much of a degenerate level's lowering, which matters most in small radicals of heavy metals. Adiabatic values and thresholds are for 0 K, with the same unscaled zero-point energies. Vertical ones have none. An affinity is positive where the anion lies below the neutral.", "neutrals_whose_search_was_refined_in_PBE0-D3(BJ)_in_dft": ["MoBr4"]}, "checks_against_measurements": ["On 24 measured vertical ionisation energies of transition metals' compounds (d⁰ and d¹⁰ halides and oxides, metallocenes and two carbonyls), ωB97M-V is off by a mean of 0.22 eV (2.3%), which passes the limit of 5% that was set beforehand, as do its trends. It had no case like this one, so this counts as unchecked.", "On 23 measured adiabatic ionisation energies of transition metals' compounds (small oxides, carbonyls, Cp compounds and three monofluorides), ωB97M-V is off by a mean of 0.22 eV (2.9%), which passes the limit of 5% that was set beforehand, as do its trends. It had no case like this one, so this counts as unchecked.", "On 36 measured adiabatic electron affinities of transition metals' compounds (mostly oxides and carbonyls, with only two halides), ωB97M-V is off by a mean of 0.20 eV (9.8%), which passes the limit of 12% that was set beforehand, as do its trends. It had no case like this one, so this counts as unchecked.", "On 14 measured vertical detachment energies (two thirds of them of metal halides' closed-shell anions), ωB97M-V is off by a mean of 0.13 eV (2.7%), but that is too few to judge. It gave no value for 1 more. Its mean signed error is -2.0%, and its largest is 0.22 eV. Its differences between related molecules are 17% off, and 5 of the 5 that are clearly not zero have the right sign. The other methods' mean errors are PBE0-D3(BJ) 11.1% on 14, r²SCAN-D4 15.0% on 14, B2GP-PLYP-D3(BJ) 5.4% on 14, CCSD(T) 1.2% on 14.", "On 16 measured thresholds of dissociative ionisation (of halomethanes, three hydrides and three carbonyls), ωB97M-V is off by a mean of 0.25 eV (2.1%), which passes the limit of 3% that was set beforehand, as do its trends. It had no case like this one, so this counts as unchecked.", "Vertical affinities and the other thresholds have no check of their own."], "check_of_the_search": "120 of these molecules, of up to 25 atoms, were drawn at random and calculated again from other starts, with twice the search. Of 63 main-group ones, 59 kept their ionisation energies and adiabatic affinity within 0.05 eV (about 0.5% of an ionisation energy), and in 1 a value changed by over 0.2 eV or only one search found the ion. Of 57 with a transition metal, 54 kept their ionisation energies and adiabatic affinity within 0.05 eV (about 0.5% of an ionisation energy), and in none a value changed by over 0.2 eV or only one search found the ion.", "check_in_a_second_code": "Psi4 1.11 repeated ωB97M-V's single points for 56 small molecules drawn at random, from its own first guess and with no search for the electronic state. Of 99 adiabatic ionisation energies and affinities, 88 agree within 0.02 eV (about 0.2% of an ionisation energy, or 1% of an affinity), and 9 differ by over 0.1 eV. In 8 of those Psi4's total energies are the higher, as they would be if it stopped in a higher state. The median difference is 0.3 meV. ", "doubts": ["Some of these results are doubtful; see the notes after them."], "ionisation": {"vertical_ionisation_energy": {"eV": {"ωB97M-V": 9.27, "PBE0-D3(BJ)": 8.9, "r²SCAN-D4": 8.56, "B2GP-PLYP-D3(BJ)": 8.47, "CCSD(T)": 8.84}, "agreement": "They agree on its sign, and span 0.80 eV (9% of ωB97M-V's).", "of_which_eV": {"spin–orbit": -0.02}}, "adiabatic_ionisation_energy": {"eV": {"ωB97M-V": 9.16, "PBE0-D3(BJ)": 8.81, "r²SCAN-D4": 8.53, "B2GP-PLYP-D3(BJ)": 8.44, "CCSD(T)": 8.81}, "agreement": "They agree on its sign, and span 0.72 eV (8% of ωB97M-V's).", "of_which_eV": {"zero-point": 0.0, "spin–orbit": -0.01}}, "the_ion's_relaxation_from_the_neutral's_structure_in_ωB97M-V_eV": -0.12, "the_orbital_that_is_emptied_in_ωB97M-V": {"percent_on": {"Mo 4d": 63, "Br 4p": 35}, "rms_radius_Å": 1.8, "without_that_electron_it_is_a": "singlet"}}, "attachment": {"vertical_electron_affinity": {"eV": {"ωB97M-V": 3.69, "PBE0-D3(BJ)": 3.43, "r²SCAN-D4": 3.18, "B2GP-PLYP-D3(BJ)": 3.17, "CCSD(T)": 3.42}, "agreement": "They agree on its sign, and span 0.52 eV (14% of ωB97M-V's).", "of_which_eV": {"spin–orbit": 0.02}}, "adiabatic_electron_affinity": {"eV": {"ωB97M-V": 4.44, "PBE0-D3(BJ)": 4.13, "r²SCAN-D4": 3.96, "B2GP-PLYP-D3(BJ)": 3.91, "CCSD(T)": 4.21}, "agreement": "They agree on its sign, and span 0.53 eV (12% of ωB97M-V's).", "of_which_eV": {"zero-point": 0.02, "spin–orbit": -0.02}}, "anion's_vertical_detachment_energy": {"eV": {"ωB97M-V": 4.52, "PBE0-D3(BJ)": 4.16, "r²SCAN-D4": 3.85, "B2GP-PLYP-D3(BJ)": 3.91, "CCSD(T)": 4.2}, "agreement": "They agree on its sign, and span 0.67 eV (15% of ωB97M-V's).", "of_which_eV": {"spin–orbit": -0.08}}, "the_ion's_relaxation_from_the_neutral's_structure_in_ωB97M-V_eV": -0.77, "the_extra_electron's_orbital_in_the_relaxed_anion_in_ωB97M-V": {"percent_on": {"Mo 4d": 63, "Br 4p": 26, "Cl 3p": 8}, "rms_radius_Å": 1.8, "without_that_electron_it_is_a": "doublet"}}, "breaking": {"a_threshold_is": "The least energy that an electron has to bring, for two parts at rest in their lowest forms. An ion can appear later than that, since no barrier or rate of breaking is calculated, and attachment happens only at the molecule's resonances, which aren't calculated either. A negative threshold means that the step gives out energy. To break a bond into neutrals or an ion pair, an electron usually has to excite the molecule first, which can take several eV more than the energy given. Only the breaks that are listed were calculated, and another, such as one within a ligand or the loss of H2 or HX, may need less.", "breaks": [{"parts": [{"species": "MoBr4", "name": "molybdenum tetrabromide", "spins": {"MoBr4": "triplet", "MoBr4⁺": "doublet", "MoBr4⁻": "quartet"}, "in_ωB97M-V_eV": {"adiabatic ionisation energy": 8.63, "adiabatic electron affinity": 3.06}}, {"species": "Cl", "name": "chlorine atom", "spins": {"Cl": "doublet", "Cl⁺": "triplet", "Cl⁻": "singlet"}, "in_ωB97M-V_eV": {"adiabatic ionisation energy": 12.99, "adiabatic electron affinity": 3.59}}], "thresholds": [{"bond dissociation energy at 0 K": "MoClBr4 → MoBr4 + Cl", "eV": {"ωB97M-V": 1.66, "PBE0-D3(BJ)": 1.84, "r²SCAN-D4": 2.0, "B2GP-PLYP-D3(BJ)": 2.05, "CCSD(T)": 1.85}, "agreement": "They agree on its sign, and span 0.39 eV (23% of ωB97M-V's).", "of_which_eV": {"zero-point": -0.05, "spin–orbit": -0.02}}, {"dissociative ionisation": "e⁻ + MoClBr4 → MoBr4⁺ + Cl + 2 e⁻", "eV": {"ωB97M-V": 10.3, "PBE0-D3(BJ)": 10.25, "r²SCAN-D4": 10.23, "B2GP-PLYP-D3(BJ)": 10.15, "CCSD(T)": 10.24}, "agreement": "They agree on its sign, and span 0.15 eV (1% of ωB97M-V's).", "of_which_eV": {"zero-point": -0.03, "spin–orbit": -0.03}, "dissociation_energy_of_MoClBr4⁺_into_these_in_ωB97M-V_eV": 1.14}, {"dissociative ionisation": "e⁻ + MoClBr4 → MoBr4 + Cl⁺ + 2 e⁻", "eV": {"ωB97M-V": 14.65, "PBE0-D3(BJ)": 14.81, "r²SCAN-D4": 15.03, "B2GP-PLYP-D3(BJ)": 14.94, "CCSD(T)": 14.75}, "agreement": "They agree on its sign, and span 0.38 eV (3% of ωB97M-V's).", "of_which_eV": {"zero-point": -0.05, "spin–orbit": 0.0}, "dissociation_energy_of_MoClBr4⁺_into_these_in_ωB97M-V_eV": 5.49}, {"dissociative attachment": "e⁻ + MoClBr4 → MoBr4⁻ + Cl", "eV": {"ωB97M-V": -1.39, "PBE0-D3(BJ)": -0.96, "r²SCAN-D4": -0.62, "B2GP-PLYP-D3(BJ)": -0.62, "CCSD(T)": -1.07}, "agreement": "They agree on its sign, and span 0.77 eV (55% of ωB97M-V's).", "of_which_eV": {"zero-point": -0.07, "spin–orbit": -0.01}, "dissociation_energy_of_MoClBr4⁻_into_these_in_ωB97M-V_eV": 3.05}, {"dissociative attachment": "e⁻ + MoClBr4 → MoBr4 + Cl⁻", "eV": {"ωB97M-V": -1.92, "PBE0-D3(BJ)": -1.68, "r²SCAN-D4": -1.57, "B2GP-PLYP-D3(BJ)": -1.46, "CCSD(T)": -1.68}, "agreement": "They agree on its sign, and span 0.46 eV (24% of ωB97M-V's).", "of_which_eV": {"zero-point": -0.05, "spin–orbit": 0.02}, "dissociation_energy_of_MoClBr4⁻_into_these_in_ωB97M-V_eV": 2.52}, {"ion pair": "e⁻ + MoClBr4 → MoBr4⁺ + Cl⁻ + e⁻", "eV": {"ωB97M-V": 6.71, "PBE0-D3(BJ)": 6.73, "r²SCAN-D4": 6.66, "B2GP-PLYP-D3(BJ)": 6.64, "CCSD(T)": 6.71}, "agreement": "They agree on its sign, and span 0.09 eV (1% of ωB97M-V's).", "of_which_eV": {"zero-point": -0.03, "spin–orbit": 0.01}}]}, {"parts": [{"species": "MoClBr3", "name": "tribromochloromolybdenum", "spins": {"MoClBr3": "triplet", "MoClBr3⁺": "doublet", "MoClBr3⁻": "quartet"}, "in_ωB97M-V_eV": {"adiabatic ionisation energy": 8.7, "adiabatic electron affinity": 3.03}}, {"species": "Br", "name": "bromine atom", "spins": {"Br": "doublet", "Br⁺": "triplet", "Br⁻": "singlet"}, "in_ωB97M-V_eV": {"adiabatic ionisation energy": 11.71, "adiabatic electron affinity": 3.23}}], "thresholds": [{"bond dissociation energy at 0 K": "MoClBr4 → MoClBr3 + Br", "eV": {"ωB97M-V": 0.97, "PBE0-D3(BJ)": 1.26, "r²SCAN-D4": 1.43, "B2GP-PLYP-D3(BJ)": 1.53, "CCSD(T)": 1.25}, "agreement": "They agree on its sign, and span 0.56 eV (58% of ωB97M-V's).", "of_which_eV": {"zero-point": -0.04, "spin–orbit": -0.13}}, {"dissociative ionisation": "e⁻ + MoClBr4 → MoClBr3⁺ + Br + 2 e⁻", "eV": {"ωB97M-V": 9.68, "PBE0-D3(BJ)": 9.75, "r²SCAN-D4": 9.73, "B2GP-PLYP-D3(BJ)": 9.73, "CCSD(T)": 9.73}, "agreement": "They agree on its sign, and span 0.07 eV (1% of ωB97M-V's).", "of_which_eV": {"zero-point": -0.02, "spin–orbit": -0.15}, "dissociation_energy_of_MoClBr4⁺_into_these_in_ωB97M-V_eV": 0.51}, {"dissociative ionisation": "e⁻ + MoClBr4 → MoClBr3 + Br⁺ + 2 e⁻", "eV": {"ωB97M-V": 12.68, "PBE0-D3(BJ)": 13.01, "r²SCAN-D4": 13.24, "B2GP-PLYP-D3(BJ)": 13.2, "CCSD(T)": 12.93}, "agreement": "They agree on its sign, and span 0.56 eV (4% of ωB97M-V's).", "of_which_eV": {"zero-point": -0.04, "spin–orbit": -0.18}, "dissociation_energy_of_MoClBr4⁺_into_these_in_ωB97M-V_eV": 3.52}, {"dissociative attachment": "e⁻ + MoClBr4 → MoClBr3⁻ + Br", "eV": {"ωB97M-V": -2.06, "PBE0-D3(BJ)": -1.52, "r²SCAN-D4": -1.18, "B2GP-PLYP-D3(BJ)": -1.14, "CCSD(T)": -1.64}, "agreement": "They agree on its sign, and span 0.92 eV (45% of ωB97M-V's).", "of_which_eV": {"zero-point": -0.06, "spin–orbit": -0.12}, "dissociation_energy_of_MoClBr4⁻_into_these_in_ωB97M-V_eV": 2.38}, {"dissociative attachment": "e⁻ + MoClBr4 → MoClBr3 + Br⁻", "eV": {"ωB97M-V": -2.26, "PBE0-D3(BJ)": -2.0, "r²SCAN-D4": -1.9, "B2GP-PLYP-D3(BJ)": -1.71, "CCSD(T)": -2.01}, "agreement": "They agree on its sign, and span 0.55 eV (24% of ωB97M-V's).", "of_which_eV": {"zero-point": -0.04, "spin–orbit": 0.02}, "dissociation_energy_of_MoClBr4⁻_into_these_in_ωB97M-V_eV": 2.19}, {"ion pair": "e⁻ + MoClBr4 → MoClBr3⁺ + Br⁻ + e⁻", "eV": {"ωB97M-V": 6.45, "PBE0-D3(BJ)": 6.49, "r²SCAN-D4": 6.41, "B2GP-PLYP-D3(BJ)": 6.5, "CCSD(T)": 6.47}, "agreement": "They agree on its sign, and span 0.09 eV (1% of ωB97M-V's).", "of_which_eV": {"zero-point": -0.02, "spin–orbit": 0.0}}]}], "notes": ["In ωB97M-V the lowest dissociative ionisation here is e⁻ + MoClBr4 → MoClBr3⁺ + Br + 2 e⁻, at 9.68 eV. It's the lowest in the other methods too.", "In ωB97M-V the lowest dissociative attachment here is e⁻ + MoClBr4 → MoClBr3 + Br⁻, at -2.26 eV. It's the lowest in the other methods too."]}, "structures": [{"species": "MoClBr4", "spin": "doublet", "⟨S²⟩_in_ωB97M-V": 0.76, "starts_relaxed": {"by the learned potential": 16, "by DFT": 8}, "in_ωB97X-D3(BJ)": {"parts": [{"part": "Mo", "count": 1, "Hirshfeld_charge_e": 0.55, "Hirshfeld_spin": 0.85}, {"part": "Cl", "count": 1, "distances_Å": {"Mo–Cl": 2.165}, "Hirshfeld_charge_e": -0.03, "Hirshfeld_spin": -0.01}, {"part": "Br", "count": 4, "distances_Å": {"Mo–Br": 2.406}, "Hirshfeld_charge_e": -0.13, "Hirshfeld_spin": 0.04}], "angles_degrees": {"Br–Mo–Br": [85, 144, 147], "Br–Mo–Cl": [107, 108]}, "zero_point_energy_eV": 0.146, "harmonic_wavenumbers_cm⁻¹": "9 97 101 123 132 134 142 206 275 328 329 486", "atoms_Å": "Mo 0.000 0.000 0.000; Cl -1.665 0.007 -1.383; Br -0.658 -1.374 1.863; Br -0.300 1.838 1.521; Br 1.429 -1.842 -0.585; Br 1.714 1.370 -0.986"}}, {"species": "MoClBr4⁺", "spin": "singlet", "spins_relaxed": ["singlet", "triplet"], "electronic_energies_of_other_low_spins_over_this_one_eV": {"triplet": {"ωB97M-V": 0.08, "PBE0-D3(BJ)": 0.26, "r²SCAN-D4": 0.5, "B2GP-PLYP-D3(BJ)": 0.73}}, "starts_relaxed": {"by the learned potential": 44, "by DFT": 20}, "in_ωB97X-D3(BJ)": {"parts": [{"part": "Mo", "count": 1, "Hirshfeld_charge_e": 0.66}, {"part": "Cl", "count": 1, "distances_Å": {"Mo–Cl": 2.219}, "Hirshfeld_charge_e": -0.01}, {"part": "Br", "count": 3, "distances_Å": {"Mo–Br": 2.357}, "Hirshfeld_charge_e": 0.06}, {"part": "Br", "count": 1, "distances_Å": {"Mo–Br": 2.277}, "Hirshfeld_charge_e": 0.17}], "angles_degrees": {"Br–Mo–Br": [86, 87, 101, 110, 111, 139], "Br–Mo–Cl": [86, 101, 158]}, "zero_point_energy_eV": 0.15, "harmonic_wavenumbers_cm⁻¹": "15 64 102 110 129 140 190 224 301 336 384 434", "atoms_Å": "Mo 0.000 0.000 0.000; Cl -1.865 0.432 -1.123; Br -1.121 -1.913 0.799; Br -0.053 1.656 1.562; Br 1.999 -1.103 0.589; Br 1.137 0.723 -1.933"}}, {"species": "MoClBr4⁻", "spin": "triplet", "⟨S²⟩_in_ωB97M-V": 2.02, "spins_relaxed": ["singlet", "triplet"], "electronic_energies_of_other_low_spins_over_this_one_eV": {"singlet": {"ωB97M-V": 0.36, "PBE0-D3(BJ)": 0.35, "r²SCAN-D4": 0.38, "B2GP-PLYP-D3(BJ)": 0.36, "note": "This is a mixture of spins (⟨S²⟩ is 1.00 in ωB97M-V), so the pure singlet's gap may differ much. It's probably about twice as large."}}, "starts_relaxed": {"by the learned potential": 44, "by DFT": 19}, "in_ωB97X-D3(BJ)": {"parts": [{"part": "Mo", "count": 1, "Hirshfeld_charge_e": 0.43, "Hirshfeld_spin": 1.66}, {"part": "Cl", "count": 1, "distances_Å": {"Mo–Cl": 2.257}, "Hirshfeld_charge_e": -0.23, "Hirshfeld_spin": 0.05}, {"part": "Br", "count": 2, "distances_Å": {"Mo–Br": 2.52}, "Hirshfeld_charge_e": -0.38, "Hirshfeld_spin": 0.11}, {"part": "Br", "count": 2, "distances_Å": {"Mo–Br": 2.405}, "Hirshfeld_charge_e": -0.22, "Hirshfeld_spin": 0.04}], "angles_degrees": {"Br–Mo–Br": [90, 119, 180], "Br–Mo–Cl": [90, 120]}, "zero_point_energy_eV": 0.13, "harmonic_wavenumbers_cm⁻¹": "47 61 97 100 107 109 134 188 260 261 326 412", "atoms_Å": "Mo 0.000 0.000 0.000; Cl -1.697 -0.058 -1.487; Br -1.301 -1.506 1.547; Br 0.067 1.694 1.706; Br 1.760 -1.635 -0.110; Br 1.304 1.504 -1.547"}}], "notes_on_the_results": {"doubts": ["ωB97M-V is 0.43 eV from CCSD(T) for the vertical ionisation energy (and over 0.35 eV for the adiabatic ionisation energy and 1 threshold), so the main value is unsure.", "CCSD(T) is unsure, since its triples move it by 0.90 eV for e⁻ + MoClBr4 → MoClBr3⁻ + Br (and over 0.6 eV for 3 more thresholds).", "The triplet of MoClBr4⁺ lies too close to its singlet to be sure of its spin."]}, "run_times": ["search over shapes, conformers and spins, with the learned potential OrbMol-v2, 2 runs (5 to 6 atoms): 12 to 17 s each on 4 vCPUs (AMD EPYC, Intel Xeon).", "ωB97X-D3(BJ) relaxations of a neutral species, with its vibrations, and its single points in four functionals and with spin–orbit coupling, and its ions at that structure, its Hartree–Fock orbitals and its dipole in small fields, in PySCF, 3 runs (5 to 6 atoms): 1,843 to 5,801 s each on 8 vCPUs (AMD EPYC, Intel Xeon).", "CCSD(T) in a quadruple-zeta basis, in PySCF, 6 runs (6 atoms): 823 to 6,616 s each on 32 vCPUs (AMD EPYC, Intel Xeon).", "search over the ions' shapes, conformers and spins, with the learned potential OrbMol-v2, 3 runs (5 to 6 atoms): 21 to 54 s each on 4 vCPUs (AMD EPYC, Intel Xeon).", "ωB97X-D3(BJ) relaxations of a cation, with its vibrations, and its single points in four functionals and with spin–orbit coupling, in PySCF, 3 runs (5 to 6 atoms): 1,877 to 7,171 s each on 8 vCPUs (AMD EPYC).", "ωB97X-D3(BJ) relaxations of an anion, with its vibrations, and its single points in four functionals and with spin–orbit coupling, in PySCF, 3 runs (5 to 6 atoms): 3,256 to 8,451 s each on 8 vCPUs (AMD EPYC, Intel Xeon).", "CCSD(T) in a quadruple-zeta basis, in PySCF, 12 runs (5 atoms): 1,467 to 4,497 s each on 16 vCPUs (AMD EPYC, Intel Xeon).", "ωB97X-D3(BJ) relaxations of a neutral species, with its vibrations, and its single points in four functionals and with spin–orbit coupling, and its ions at that structure, its Hartree–Fock orbitals and its dipole in small fields, in PySCF, 2 runs (1 atoms): 18 to 20 s each on 4 vCPUs (AMD EPYC).", "CCSD(T) in a quadruple-zeta basis, in PySCF, 6 runs (1 atoms): 6 to 16 s each on 4 vCPUs (AMD EPYC).", "ωB97X-D3(BJ) relaxations of a cation, with its vibrations, and its single points in four functionals and with spin–orbit coupling, in PySCF, 2 runs (1 atoms): 14 to 17 s each on 4 vCPUs (AMD EPYC).", "ωB97X-D3(BJ) relaxations of an anion, with its vibrations, and its single points in four functionals and with spin–orbit coupling, in PySCF, 2 runs (1 atoms): 13 to 22 s each on 4 vCPUs (AMD EPYC)."]}